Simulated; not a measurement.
{"formula": "CsNp(SO4)2", "space_group": "P2_1/c", "property": "relaxed structure and formation energy", "method": {"name": "r²SCAN", "program": "dft", "known_error": "On compounds of Pa to Cm in our tests, with or without rVV10, it missed over 50 measured formation enthalpies by 0.07 to 0.08 eV per atom and 147 volumes by 2.2% on average."}, "notes": ["The values with spin–orbit coupling rest on a further run, with no atom moved and the spins started along c. All the others leave it out. With Pa to Cm we haven't tested the coupling's effect on the formation energy against measurement, and it can differ much between functionals and between programs.", "The hull is built from a list of measured and predicted phases of these elements, in the same method. Most of those were relaxed by a learned potential and then loosely by DFT, which in a few left the potential's cell as it was.", "In our tests the cohesive energies of Th to Cm missed by up to 1 eV per atom.", "A label such as S1 counts that element's sites, in the structure's order.", "Our list of phases has no other structure of this formula, so none was compared.", "A partly filled 5f shell has several states in r²SCAN, and a calculation can end in one that is up to 0.1 eV per atom above the lowest, with another gap and another ranking of the magnetic orders.", "The moments on neptunium are the spins alone, without the orbital moment, which opposes the spin and is usually as large or larger. The real moments on neptunium, and their order, may be quite different, or they may vanish.", "Neptunium has no stable isotope, so this crystal is radioactive.", "With spin–orbit coupling a gap in r²SCAN is usually too narrow, so it needn't be nearer the real one than the gap without.", "r²SCAN can choose the wrong magnetic order, or give one to a crystal that really has none."], "caution": "Some of these results are doubtful; see the notes after them.", "values": {"formation_energy_eV_per_atom": -2.207, "energy_above_hull_meV_per_atom": 0, "cohesive_energy_eV_per_atom": 5.01, "band_gap_eV": 2.08, "gap_is_direct": true, "least_direct_gap_eV": 2.08, "density_g_per_cm3": 5.04, "volume_Å3_per_atom": 15.43, "magnetic_order": "ferromagnetic", "kind_of_order_is_decided_in_this_method": false, "net_moment_μB_per_formula_unit": 4.0, "formation_energy_with_spin_orbit_eV_per_atom": -2.184, "band_gap_with_spin_orbit_eV": 1.9, "dimensions_of_bonding": 3, "is_polar": false, "nearest_neighbours_Å": {"S–O": 1.47, "Np–O": 2.46, "Cs–O": 3.13}, "neighbours": {"Cs": "14 O at 3.13 to 3.72 Å", "Np": "9 O at 2.46 to 2.81 Å", "S1 and S2": "4 O at 1.47 to 1.50 Å", "O1, O5, O6, O7 and O8": "1 S at 1.47 to 1.49 Å, 1 Np at 2.49 to 2.55 Å and 2 Cs at 3.13 to 3.50 Å", "O2": "1 S at 1.50 Å, 2 Np at 2.78 and 2.81 Å and 1 Cs at 3.72 Å", "O3": "1 S at 1.48 Å, 1 Np at 2.46 Å and 2 Cs at 3.29 and 3.67 Å", "O4": "1 S at 1.48 Å, 1 Np at 2.53 Å and 1 Cs at 3.28 Å"}, "shortest_distances_of_other_pairs_Å": {"Np–S": 3.14, "Cs–S": 3.86}, "lowest_mixture_of_other_formulas": [{"formula": "NpO(SO4)", "space_group": "C2/c", "share_of_atoms": 0.438, "formation_energy_eV_per_atom": -2.373, "structure_is_by_analogy": true}, {"formula": "Cs2NpO2(SO4)2", "space_group": "P2_1/c", "share_of_atoms": 0.312, "formation_energy_eV_per_atom": -2.196, "structure_is_from": "the Materials Project"}, {"formula": "Cs2S2O7", "space_group": "P-1", "share_of_atoms": 0.229, "formation_energy_eV_per_atom": -1.809, "structure_is_by_analogy": true}, {"formula": "S", "share_of_atoms": 0.021}], "energy_above_that_mixture_meV_per_atom": -68}, "measured": ["Measured at an unlisted temperature: a = 5.448 Å, b = 14.333 Å, c = 10.836 Å and β = 119.84° (Cross et al., Inorganic Chemistry, 2014; COD 4340117). The relaxed volume is 0.9% larger. In the measured cell, the relaxed fractional coordinates put every atom within 0.11 Å of its measured place.", "Measured: volume 15.29 Å³/atom (296 K, diffraction)."], "structure": {"cell": {"a": 5.434, "b": 14.616, "c": 10.694, "beta": 119.29}, "sites": [["Cs", "4e", 0.1702, 0.2591, 0.4232], ["Np", "4e", 0.4232, 0.0005, 0.7321], ["S", "4e", 0.1511, 0.5792, 0.4089], ["S", "4e", 0.187, 0.5964, 0.9225], ["O", "4e", 0.1017, 0.1354, 0.6532], ["O", "4e", 0.1617, 0.0051, 0.4315], ["O", "4e", 0.1548, 0.0977, 0.1563], ["O", "4e", 0.2014, 0.0186, 0.8911], ["O", "4e", 0.2738, 0.6325, 0.3343], ["O", "4e", 0.2883, 0.6039, 0.5626], ["O", "4e", 0.339, 0.6326, 0.0707], ["O", "4e", 0.3414, 0.6184, 0.8451]], "relaxed_in": "r²SCAN", "before_relaxation": {"source": "a measured one from the Crystallography Open Database", "space_group": "P2_1/c", "cell": {"a": 5.448, "b": 14.333, "c": 10.836, "beta": 119.84}, "sites": [["Cs", "4e", 0.1699, 0.2551, 0.4218], ["Np", "4e", 0.4301, 0.0007, 0.7395], ["S", "4e", 0.1516, 0.5826, 0.4114], ["S", "4e", 0.1831, 0.5933, 0.9195], ["O", "4e", 0.0983, 0.1365, 0.6548], ["O", "4e", 0.1452, 0.0087, 0.4227], ["O", "4e", 0.1503, 0.1017, 0.1543], ["O", "4e", 0.2053, 0.0174, 0.8981], ["O", "4e", 0.2732, 0.6347, 0.3369], ["O", "4e", 0.289, 0.6098, 0.5618], ["O", "4e", 0.3379, 0.6277, 0.0674], ["O", "4e", 0.3398, 0.614, 0.8462]]}}, "notes_on_the_results": {"notes": ["DFT reaches this structure both by itself and after a learned potential has taken the relaxation's first steps. No distortion of lower symmetry was looked for, except any that an order of spins or orbitals brings, so the crystal may be unstable against one.", "The lowest orders that were compared lie within 1 meV per magnetic atom of each other, so in this method the crystal would order only below about 10 K, if at all, unless other pairs of spins couple more strongly.", "Through its 9 O, Np shares edges with 1 Np and 3 S, and corners with 3 S. Through its 4 O, S1 shares an edge with 1 Np, and corners with 2 Np. Through its 4 O, S2 shares edges with 2 Np, and a corner with 1 Np. That count leaves out Cs.", "The formation energy is relative to bcc Cs, α-Np, orthorhombic S₈ and O₂ molecules.", "The relaxed crystal is itself among the listed phases, and the Materials Project or the COD lists a sample in its space group.", "The magnetic order is undecided, since the lowest states are too close to rank with confidence.", "The band gap is direct, at Γ. Both edges of the gap belong to the majority spin. r²SCAN puts the filled 5f levels of neptunium too high and the empty ones too low, so the real gap may be much wider than r²SCAN's, as it was by 1.5 to 2 eV in our tests of three dioxides.", "Its band edges weren't searched for again with spin–orbit coupling, so its gap with that may be too wide."]}, "run_times": {"relaxation_and_ground_state": ["The learned potential PET-OMat, first guess at the structure, which DFT may not use (48 atoms): 18 s on 4 vCPUs (AMD EPYC).", "r²SCAN single point, 26 runs (spin-polarised): from 54 s (48 atoms, 24 k-points, light settings) to 12 min (96 atoms, 28 k-points) on 16 vCPUs (AMD EPYC), summing to 88 min.", "r²SCAN relaxation, 2 runs (48 atoms, 12 k-points, spin-polarised): 3.6 min (8 steps) and 6.2 min (9 steps) on 16 vCPUs (AMD EPYC).", "r²SCAN single point with band energies, 3 runs (48 atoms, spin-polarised): from 91 s (12 k-points, bands at 16 k-points) to 4.6 min (56 k-points, bands at 45 k-points) on 16 vCPUs (AMD EPYC), summing to 9.6 min.", "r²SCAN+SOC single point with band energies (48 atoms, 12 k-points, bands at 16 k-points): 15 min on 16 vCPUs (AMD EPYC).", "Together these used 33 vCPU-hours."]}}